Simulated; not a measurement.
{"formula": "Ta4AlC3", "space_group": "P6_3/mmc", "property": "relaxed structure and ground state", "method": {"name": "AM05", "program": "VASP 6.6.1", "in_general": "The crystal is relaxed with density functional theory in VASP, a plane-wave PAW code, using AM05, a GGA functional, with spin. DFT starts from a learned potential's guess (PET-MAD or PET-OMat) where that lies near the starting structure, and from the starting structure too where the guess goes far. A few collinear magnetic orders are tried wherever a moment survives, and the relaxation keeps the starting symmetry unless such an order lowers it. All this is at 0 K, for perfectly ordered crystals, without zero-point energy, spin–orbit coupling, a Hubbard U or long-range dispersion forces. VASP gives the energies, forces and stresses, and our own optimiser moves the atoms and the cell, with the stress corrected for the finite cutoff.", "caveats": ["Two forms have this group. This is β, with some Ta in trigonal prisms of C, and α is calculated apart."]}, "values": {"volume_Å3_per_atom": 12.5, "density_g_per_cm3": 13.07, "band_gap_eV": 0.0, "magnetic_order": "none"}, "structure": {"cell": {"a": 3.07, "c": 24.498}, "sites": [["Ta", "4f", "1/3", "2/3", 0.0546], ["Ta", "4f", "1/3", "2/3", 0.6589], ["Al", "2c", "1/3", "2/3", 0.25], ["C", "2a", 0, 0, 0], ["C", "4e", 0, 0, 0.1099]], "relaxed_in": "AM05", "starting_structure": "a calculated one from the Materials Project", "before_relaxation": {"space_group": "P6_3/mmc", "cell": {"a": 3.108, "c": 24.682}, "sites": [["Ta", "4f", "1/3", "2/3", 0.0546], ["Ta", "4f", "1/3", "2/3", 0.6592], ["Al", "2c", "1/3", "2/3", 0.25], ["C", "2a", 0, 0, 0], ["C", "4e", 0, 0, 0.1103]]}}, "notes_on_the_results": {"notes": ["Relaxed Ta₄AlC₃: space group P6_3/mmc, 16 atoms in the primitive cell, 12.50 Å³ per atom, 13.07 g/cm³", "Neighbours: Ta1 has 6 C (3 at 2.22 and 3 at 2.23 Å) and 12 Ta (6 at 3.07, 3 at 3.11 and 3 at 3.21 Å) [TaC₆ trigonal prism]. Ta2 has 3 C at 2.14 Å, 3 Al at 2.85 Å and 9 Ta (6 at 3.07 and 3 at 3.11 Å). Al has 6 Ta at 2.85 Å and 6 Al at 3.07 Å [anticuboctahedron]. C1 has 6 Ta at 2.22 Å. C2 has 6 Ta (3 at 2.14 and 3 at 2.23 Å).", "Elemental C couldn't be calculated in AM05, so there is no formation energy.", "Magnetism: no moments. No lower state came from starting with parallel spins.", "Band gap (AM05): none, so it is a metal. Its electrons could fill whole bands, but these overlap the next by at least 1.58 eV. The density of states at the Fermi level, averaged over about 0.1 eV, is 0.26 per eV per atom."]}, "run_times": {"this_calculation": ["The learned potential PET-MAD, first guess at the structure, which DFT may not use (16 atoms): 8 s on 4 vCPUs (AMD EPYC).", "VASP, AM05 single point, 4 runs (16 atoms): from 29 s (36 k-points, spin-polarised, light settings) to 3.0 min (338 k-points) on 32 vCPUs, summing to 6.8 min.", "The learned potential PET-OMat, finite-difference Hessian to precondition DFT's relaxation, 2 runs (16 atoms): 8 to 9 s each on 4 vCPUs (AMD EPYC).", "VASP, AM05 relaxation, 2 runs (16 atoms, 4 steps): 3.8 min (200 k-points) and 6.0 min (338 k-points) on 32 vCPUs.", "VASP, AM05 single point with band energies (16 atoms, 338 k-points, bands at 90 k-points): 2.2 min on 32 vCPUs (AMD EPYC).", "Together these used 10 vCPU-hours."]}}